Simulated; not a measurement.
{"formula": "Bi4Si3O12", "space_group": "I-43d", "property": "Bader charges", "method": {"name": "r²SCAN, with Bader's analysis of the density", "program": "our DFT code", "known_error": "In our tests on over 100 crystals, our DFT code's and VASP's mean charges of an element differed by 0.01 e in the median, and by about 0.3 e at most, in perchlorates, where our DFT code's match a calculation with all the electrons."}, "notes": ["A Bader charge is not an oxidation state: in a salt it's usually smaller, and in an alloy it also counts how the atoms share the space.", "Our own script averages the atoms' charges, and gives any maximum of the density on a bond between two like atoms of a non-metal or metalloid to those atoms.", "The values leave out spin–orbit coupling.", "The remaining notes are on the crystal's structure and ground state.", "With spin–orbit coupling a gap in r²SCAN is usually too narrow, so it needn't be nearer the real one than the gap without."], "caution": "The crystal's structure or ground state is in some doubt; see the notes after the results.", "values": {"mean_charges_e": {"Bi": 2.07, "Si": 3.31, "O": -1.52}, "mean_basin_volumes_Å3": {"Bi": 19.5, "Si": 2.8, "O": 15.6}}, "structure": {"cell": {"a": 10.311}, "sites": [["Bi", "16c", 0.0839, 0.0839, 0.0839], ["Si", "12a", 0.375, 0, 0.25], ["O", "48e", 0.038, 0.1179, 0.6903]], "relaxed_in": "r²SCAN", "starting_structure": "a measured one from the Crystallography Open Database"}, "ground_state": {"method": "r²SCAN", "program": "our DFT code", "energy_above_hull_meV_per_atom": 0, "magnetic_order": "none"}, "notes_on_the_results": {"notes": ["The remaining notes are on the crystal's structure and ground state.", "The ground state's band edges weren't searched for again with spin–orbit coupling, so its gap with that may be too wide.", "Without spin–orbit coupling, a wide gap in r²SCAN of an oxide of Bi is typically within about 10% of the measured edge of absorption."]}, "run_times": {"this_property": ["Our DFT code, r²SCAN single point with Bader charges (38 atoms, 5×5×5 k-mesh): 18 s on 16 vCPUs (AMD EPYC)."]}}